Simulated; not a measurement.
{"formula": "YbRu3B2", "space_group": "P6/mmm", "property": "magnetic ground state among collinear orders", "method": {"name": "r²SCAN", "program": "dft", "known_error": "On compounds of Ce, Yb and the actinides in our tests, it told rightly whether a magnet has a net moment or is an antiferromagnet in 29 of 41, and gave moments to 30 of 43 that have no magnetic order."}, "notes": ["The moments are spins alone, and a site's is that within a sphere whose radius is about 0.4 of its atom's shortest bond.", "The values with spin–orbit coupling rest on a further run, with no atom moved and the spins started along c. All the others leave it out.", "r²SCAN binds trivalent Yb too weakly, by about 0.6 eV for each Yb atom beyond its usual error, and divalent YbCl₂ by 0.4, in our tests against measurement. It also puts Yb's filled 4f levels too high, which narrows the gap of a compound of divalent Yb or closes it.", "r²SCAN can give a metal moments that are too large, or that the real one lacks, and can choose the wrong order."], "caution": "Some of these results are doubtful; see the notes after them.", "values": {"magnetic_order": "ferromagnetic", "kind_of_order_is_decided_in_this_method": false, "net_moment_μB_per_formula_unit": 0.9, "magnetisation_T": 0.13, "site_moments_μB": {"Yb": 0.42, "Ru": 0.14}, "spin_polarisation_at_fermi_level_percent": -39, "with_spin_orbit": {"sizes_of_spin_moments_μB": {"Yb": 0.32}, "net_spin_moment_μB_per_formula_unit": 0.58}, "without_it_on_the_same_k_points": {"sizes_of_spin_moments_μB": {"Yb": 0.42}, "net_spin_moment_μB_per_formula_unit": 0.76}, "list_of_orders": [{"order": "spins opposed in none of the Ru–Ru pairs at 5.49 Å, all at 5.96 Å, half of the Yb–Yb pairs at 2.98 Å and none at 5.49 Å", "energy_meV_per_magnetic_atom": -1.1}, {"order": "parallel spins", "energy_meV_per_magnetic_atom": 0}, {"order": "spins opposed in 2/3 of the Ru–Ru pairs at 5.49 Å, none at 5.96 Å, none of the Yb–Yb pairs at 2.98 Å and 2/3 at 5.49 Å", "energy_meV_per_magnetic_atom": 1.0}]}, "structure": {"cell": {"a": 5.487, "c": 2.98}, "sites": [["Yb", "1a", 0, 0, 0], ["Ru", "3g", 0.5, 0, 0.5], ["B", "2c", "1/3", "2/3", 0]], "relaxed_in": "r²SCAN", "starting_structure": "a measured one from the Crystallography Open Database"}, "ground_state": {"method": "r²SCAN", "program": "dft", "energy_above_hull_meV_per_atom": 0}, "notes_on_the_results": {"notes": ["By their coarse meshes of k-points, the list's energies can be several meV off.", "The polarisation is averaged over about 0.1 eV, and is negative since it favours the minority spin.", "The magnetic order is undecided, since the lowest states are too close to rank with confidence. One of them has opposed spins and no net moment, and the values are for another.", "This is the lowest state found from eight collinear starts. The list's distances and energies, per Yb, are from rougher runs with fewer k-points, on the structure relaxed from parallel spins. With the two compared states relaxed and with the full k-points, the best other state lies 0.1 meV per Yb higher. The list leaves out further states, from +4.4 up.", "Spin–orbit coupling takes the ground state's density of states at the Fermi level from 0.98 to 1.40 per eV per atom. So large a change may come from a sharp peak, and is then unreliable."]}}